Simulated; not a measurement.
{"material": "F-43m BAs(110) on R-3c GaF₃(01-12)", "family": "junctions of semiconductors and insulators", "design": {"substrate": "GaF3", "film": "BAs", "fit": 1}, "method": "One abrupt interface between two stoichiometric slabs in vacuum, at 0 K, with the film strained to the substrate. Indices are on the axes of each space group's standard setting. Each crystal was relaxed beforehand in r²SCAN+rVV10 in VASP. The learned potential PET-MAD ranked its faces and endings, and with D3 chose the arrangement, and but for magnetic metals and some other magnets set the film's thinning and inner displacements and each slab's far face, which DFT holds as they are. r²SCAN+rVV10 in our DFT code (PAW, 480 eV, dipole correction) relaxed up to 6 Å on each side of the interface, and the same atoms of each slab alone, for up to three pairs of endings. The values are those of the pair with the highest work of separation less the cost of its two cuts, which is the potential's less what the bare slabs gain in DFT. Band edges are those of the unstrained bulk crystals in HSE06, plus any spin–orbit shift from r²SCAN in VASP, lined up by the atoms' potentials in each slab's middle, and followed to the interface along any field there.", "check_against_measurements": {"summary": "The valence offsets were compared with published measurements on 103 pairs, whatever face was measured, and the conduction offsets on 40, many of them derived from measured gaps. They were 0.91 and 0.93 eV off (root mean square). Half of the valence offsets were within 0.38 eV, but 19 missed by over 1 eV, and the worst by 3.9 eV. Sorted afterwards, those with a face that is said to be made neutral by a partly filled plane, or with a warning of a field, did no better than predicting no change, and those with a gap of over 6 eV were about 1.2 eV off. The work and the dipole are unchecked. About a fifth of the library was added after this comparison: most of its magnets, ordered alloys and semimetals, every crystal of over 24 atoms, and those with Pr, Nd or a noble gas.", "properties": {"valence offset": {"bar": "missed, with a mean error in a change of 0.92 eV, against a bar of 0.35 and 1.76 for predicting no change", "least_change_taken_as_resolved": "0.95 eV"}, "conduction offset": {"bar": "missed, with a mean error in a change of 0.70 eV, against a bar of 0.35 and 1.42 for predicting no change", "least_change_taken_as_resolved": "0.95 eV"}}}, "known_limit": "Our DFT code often warns that a k-mesh, which is shifted off Γ, lacks the crystal's symmetry. For 107 bulk crystals with that warning, the HSE06 gaps were within 0.1 eV of VASP's. Its effect on the slabs is untested.", "warnings": ["Nothing tests how far the two crystals would react in time, or whether this interface could be grown. Other faces, endings or oxygen contents can give very different values."], "caution": "Some of these results are doubtful; see the notes after them.", "substrate": {"formula": "GaF3", "space_group": "R-3c", "lattice_lengths_A": [4.829, 4.829, 13.186], "face": "(01-12)", "cells_in_the_ending": 1, "outer_planes_before_relaxing": "F, F₂ at 1.3 Å, Ga₂ at 1.8 Å, F₂ at 2.2 Å (the cut goes through a plane of F₂, and leaves it partly filled, with F)", "on_the_relaxed_bare_face": "each element's outermost atom lies at a depth of 0.0 Å for F and 1.6 Å for Ga", "hse06_gap_eV": 7.76, "r2scan_rvv10_gap_without_spin_orbit_coupling_eV": 6.19, "spin_orbit_coupling_included": true, "bare_ionisation_energy_eV": 13.29, "bare_electron_affinity_eV": 5.53}, "film": {"formula": "BAs", "space_group": "F-43m", "lattice_lengths_A": [4.78, 4.78, 4.78], "face": "(110)", "cells_in_the_ending": 1, "outer_planes_before_relaxing": "BAs, BAs at 1.7 Å", "on_the_relaxed_bare_face": "each element's outermost atom lies at a depth of 0.0 Å for As and 0.5 Å for B", "note": "The lattice lengths are the unstrained crystal's, and the bare levels the strained film's.", "hse06_gap_eV": 1.75, "r2scan_rvv10_gap_without_spin_orbit_coupling_eV": 1.34, "spin_orbit_coupling_included": true, "bare_ionisation_energy_eV": 5.57, "bare_electron_affinity_eV": 3.81}, "fit": "3 cells of BAs(110) on 2 of GaF₃(01-12), with [001] along [2-1-10], in 50.3 Å² and 180 atoms; the film is strained by +2.6% and +1.0% in the plane and −0.2% along its normal", "values": {"valence_offset_eV": 5.93, "conduction_offset_eV": -0.07, "work_of_separation_J_per_m2": 0.98, "shortest_distance_across_A": 1.44, "interface_dipole_eV": -1.79, "alignment": "between types I and II, as the two conduction edges are nearly level"}, "standard_errors": {}, "definitions": {"valence_offset_eV": "The film's valence edge less the substrate's.", "conduction_offset_eV": "The film's conduction edge less the substrate's.", "work_of_separation_J_per_m2": "The energy to part the interface into two relaxed slabs, with the film still strained.", "shortest_distance_across_A": "The shortest distance between an atom of the substrate and one of the film.", "interface_dipole_eV": "How far joining raises the film's levels against the substrate's, from where a common vacuum level puts them."}, "search": ["the learned potential PET-MAD, with D3's dispersion, relaxed 32 placings, and has a work of separation of 1.10 J/m² for this one", "GaF₃ ends, before relaxing and in one cell of its face, in F, F₂ at 1.3 Å, Ga₂ at 1.8 Å, F₂ at 2.2 Å (the cut goes through a plane of F₂, and leaves it partly filled, with F)", "BAs ends, before relaxing and in one cell of its face, in BAs, BAs at 1.7 Å"], "other_endings": [], "bonding": "shortest distance across 1.44 Å (B–F, the film's atom first); contacts within 1.17 times their covalent radii and 0.7 Å of both atoms' shortest: B–F 4.0 per nm² at 1.44–1.45 Å, As–Ga 4.0 per nm² at 2.65–2.73 Å", "structure": {"cell_A": [[4.829, 0.0, 0.0], [0.0, 10.41, 0.0], [0.0, 0.0, 57.6]], "symbols": "F F F Ga Ga F F F F F F Ga Ga F F F F F F Ga Ga F F F F F F Ga Ga F F F F F F Ga Ga F F F F F F Ga Ga F F F F F F Ga Ga F F F F F F Ga Ga F F F F F F Ga Ga F F F F F F Ga Ga F F F F F F Ga Ga F F F F F F Ga Ga F F F B As B As B As B As B As B As B As B As B As B As B As B As B As B As B As B As B As B As B As B As B As B As B As B As B As B As B As B As B As B As B As B As B As B As B As B As B As B As B As B As B As B As", "substrate_atoms": 96, "positions_from_the_learned_potential_A": [[1.8, 4.51, 6.62], [4.04, 0.24, 7.9], [3.49, 2.79, 7.84], [2.46, 4.38, 8.23], [4.83, 1.75, 8.57], [0.97, 3.29, 8.85], [1.56, 0.81, 8.84], [4.11, 1.61, 10.26], [3.03, 4.22, 10.1], [1.52, 2.46, 11.46], [0.89, 5.07, 11.46], [0.01, 1.45, 11.98], [2.43, 4.06, 11.9], [3.29, 0.45, 12.42], [3.95, 3.06, 12.42], [1.76, 3.87, 13.7], [0.66, 1.27, 13.7], [3.95, 4.69, 14.99], [3.29, 2.08, 14.99], [2.41, 3.69, 15.47], [0.0, 1.09, 15.47], [0.88, 2.69, 15.95], [1.54, 0.09, 15.95], [4.17, 0.91, 17.24], [3.07, 3.51, 17.24], [1.54, 1.72, 18.52], [0.88, 4.32, 18.52], [0.0, 0.72, 19.0], [2.41, 3.33, 19.0], [3.29, 4.93, 19.48], [3.95, 2.33, 19.48], [1.76, 3.15, 20.77], [0.66, 0.54, 20.77], [3.95, 3.96, 22.05], [3.29, 1.36, 22.05], [2.41, 2.96, 22.52], [0.02, 0.37, 22.46], [0.88, 1.94, 23.03], [1.52, 4.56, 23.03], [4.14, 0.18, 24.19], [2.98, 2.79, 24.33], [1.6, 0.98, 25.63], [0.89, 3.65, 25.64], [4.82, 0.1, 25.87], [2.44, 2.61, 26.18], [3.17, 4.35, 26.37], [4.12, 1.76, 26.35], [0.09, 4.12, 27.92], [1.8, 9.71, 6.62], [4.04, 5.44, 7.9], [3.49, 7.99, 7.84], [2.46, 9.59, 8.23], [4.83, 6.96, 8.57], [0.97, 8.49, 8.85], [1.56, 6.01, 8.84], [4.11, 6.81, 10.26], [3.03, 9.43, 10.1], [1.52, 7.67, 11.46], [0.89, 10.27, 11.46], [0.01, 6.66, 11.98], [2.43, 9.26, 11.9], [3.29, 5.66, 12.42], [3.95, 8.26, 12.42], [1.76, 9.08, 13.7], [0.66, 6.47, 13.7], [3.95, 9.89, 14.99], [3.29, 7.29, 14.99], [2.41, 8.89, 15.47], [0.0, 6.29, 15.47], [0.88, 7.9, 15.95], [1.54, 5.3, 15.95], [4.17, 6.11, 17.24], [3.07, 8.71, 17.24], [1.54, 6.93, 18.52], [0.88, 9.53, 18.52], [0.0, 5.93, 19.0], [2.41, 8.53, 19.0], [3.29, 10.14, 19.48], [3.95, 7.54, 19.48], [1.76, 8.35, 20.77], [0.66, 5.75, 20.77], [3.95, 9.17, 22.05], [3.29, 6.56, 22.05], [2.41, 8.16, 22.53], [0.01, 5.57, 22.48], [0.89, 7.16, 23.03], [1.52, 9.75, 23.06], [4.22, 5.49, 24.29], [2.94, 7.92, 24.43], [1.47, 6.27, 26.06], [0.83, 8.83, 25.85], [4.77, 5.21, 26.01], [2.46, 7.92, 26.27], [3.27, 9.62, 26.34], [3.96, 6.8, 26.71], [0.09, 0.06, 27.85], [3.57, 5.46, 50.47], [4.56, 3.73, 50.98], [0.89, 3.72, 49.18], [2.06, 5.46, 49.18], [3.32, 5.46, 47.48], [4.51, 3.73, 47.49], [0.89, 3.72, 45.81], [2.09, 5.46, 45.81], [3.31, 5.46, 44.12], [4.5, 3.73, 44.12], [0.89, 3.72, 42.44], [2.09, 5.46, 42.44], [3.31, 5.46, 40.75], [4.5, 3.73, 40.75], [0.89, 3.72, 39.06], [2.09, 5.46, 39.06], [3.31, 5.46, 37.38], [4.5, 3.73, 37.38], [0.89, 3.72, 35.69], [2.09, 5.46, 35.69], [3.31, 5.46, 34.01], [4.5, 3.73, 34.01], [0.9, 3.71, 32.34], [2.09, 5.46, 32.36], [3.34, 5.45, 30.72], [4.5, 3.73, 30.68], [0.91, 3.84, 29.07], [2.15, 5.49, 29.09], [3.57, 8.93, 50.47], [4.56, 7.2, 50.98], [0.89, 7.19, 49.18], [2.06, 8.93, 49.18], [3.32, 8.93, 47.48], [4.51, 7.2, 47.49], [0.89, 7.19, 45.81], [2.09, 8.93, 45.81], [3.31, 8.93, 44.12], [4.5, 7.2, 44.12], [0.89, 7.19, 42.44], [2.09, 8.93, 42.44], [3.31, 8.93, 40.75], [4.5, 7.2, 40.75], [0.89, 7.19, 39.06], [2.09, 8.93, 39.06], [3.31, 8.93, 37.38], [4.5, 7.2, 37.38], [0.89, 7.19, 35.69], [2.09, 8.93, 35.69], [3.31, 8.93, 34.01], [4.5, 7.2, 34.01], [0.92, 7.2, 32.35], [2.1, 8.94, 32.31], [3.34, 8.93, 30.6], [4.47, 7.19, 30.7], [1.15, 7.16, 29.41], [2.12, 8.83, 28.9], [3.57, 1.99, 50.47], [4.56, 0.26, 50.98], [0.89, 0.25, 49.18], [2.06, 1.99, 49.18], [3.32, 1.99, 47.48], [4.51, 0.26, 47.49], [0.89, 0.25, 45.81], [2.09, 1.99, 45.81], [3.31, 1.99, 44.12], [4.5, 0.26, 44.12], [0.89, 0.25, 42.44], [2.09, 1.99, 42.44], [3.31, 1.99, 40.75], [4.5, 0.26, 40.75], [0.89, 0.25, 39.06], [2.09, 1.99, 39.06], [3.31, 1.99, 37.38], [4.5, 0.26, 37.38], [0.89, 0.25, 35.69], [2.09, 1.99, 35.69], [3.31, 1.99, 34.01], [4.5, 0.26, 34.01], [0.88, 0.26, 32.31], [2.1, 1.99, 32.28], [3.31, 2.01, 30.51], [4.51, 0.26, 30.61], [0.98, 0.22, 28.98], [2.04, 2.07, 28.79]], "relaxed_positions_A": [[1.8, 4.51, 6.62], [4.04, 0.24, 7.9], [3.49, 2.79, 7.84], [2.46, 4.38, 8.23], [4.83, 1.75, 8.57], [0.97, 3.29, 8.85], [1.56, 0.81, 8.84], [4.11, 1.61, 10.26], [3.03, 4.22, 10.1], [1.52, 2.46, 11.46], [0.89, 5.07, 11.46], [0.01, 1.45, 11.98], [2.43, 4.06, 11.9], [3.29, 0.45, 12.42], [3.95, 3.06, 12.42], [1.76, 3.87, 13.7], [0.66, 1.27, 13.7], [3.95, 4.69, 14.99], [3.29, 2.08, 14.99], [2.41, 3.69, 15.47], [0.0, 1.09, 15.47], [0.88, 2.69, 15.95], [1.54, 0.09, 15.95], [4.17, 0.91, 17.24], [3.07, 3.51, 17.24], [1.54, 1.72, 18.52], [0.88, 4.32, 18.52], [0.0, 0.72, 19.0], [2.41, 3.33, 19.0], [3.29, 4.93, 19.48], [3.95, 2.33, 19.48], [1.76, 3.15, 20.77], [0.66, 0.54, 20.77], [3.95, 3.96, 22.05], [3.29, 1.36, 22.05], [2.42, 2.96, 22.55], [0.01, 0.37, 22.47], [0.87, 1.96, 22.98], [1.53, 4.58, 22.99], [4.15, 0.18, 24.18], [2.97, 2.78, 24.32], [1.58, 1.0, 25.61], [0.89, 3.66, 25.61], [4.82, 0.11, 25.89], [2.41, 2.61, 26.23], [3.16, 4.34, 26.3], [4.1, 1.78, 26.33], [0.06, 4.14, 27.91], [1.8, 9.71, 6.62], [4.04, 5.44, 7.9], [3.49, 7.99, 7.84], [2.46, 9.59, 8.23], [4.83, 6.96, 8.57], [0.97, 8.49, 8.85], [1.56, 6.01, 8.84], [4.11, 6.81, 10.26], [3.03, 9.43, 10.1], [1.52, 7.67, 11.46], [0.89, 10.27, 11.46], [0.01, 6.66, 11.98], [2.43, 9.26, 11.9], [3.29, 5.66, 12.42], [3.95, 8.26, 12.42], [1.76, 9.08, 13.7], [0.66, 6.47, 13.7], [3.95, 9.89, 14.99], [3.29, 7.29, 14.99], [2.41, 8.89, 15.47], [0.0, 6.29, 15.47], [0.88, 7.9, 15.95], [1.54, 5.3, 15.95], [4.17, 6.11, 17.24], [3.07, 8.71, 17.24], [1.54, 6.93, 18.52], [0.88, 9.53, 18.52], [0.0, 5.93, 19.0], [2.41, 8.53, 19.0], [3.29, 10.14, 19.48], [3.95, 7.54, 19.48], [1.76, 8.35, 20.77], [0.66, 5.75, 20.77], [3.95, 9.17, 22.05], [3.29, 6.56, 22.05], [2.43, 8.16, 22.58], [0.0, 5.57, 22.51], [0.88, 7.17, 22.99], [1.53, 9.76, 23.02], [4.23, 5.48, 24.29], [2.92, 7.93, 24.42], [1.47, 6.29, 25.99], [0.82, 8.85, 25.82], [4.77, 5.21, 26.05], [2.44, 7.93, 26.33], [3.25, 9.63, 26.29], [3.96, 6.82, 26.69], [0.04, 0.06, 27.86], [3.54, 5.47, 50.47], [4.53, 3.73, 50.98], [0.87, 3.73, 49.18], [2.03, 5.47, 49.18], [3.29, 5.47, 47.48], [4.48, 3.73, 47.49], [0.86, 3.73, 45.81], [2.06, 5.47, 45.81], [3.28, 5.47, 44.12], [4.48, 3.73, 44.12], [0.86, 3.73, 42.44], [2.06, 5.47, 42.44], [3.28, 5.47, 40.75], [4.48, 3.73, 40.75], [0.86, 3.73, 39.06], [2.06, 5.47, 39.06], [3.28, 5.47, 37.38], [4.48, 3.73, 37.38], [0.86, 3.73, 35.69], [2.06, 5.47, 35.69], [3.28, 5.47, 34.01], [4.48, 3.73, 34.01], [0.86, 3.72, 32.34], [2.05, 5.46, 32.36], [3.29, 5.46, 30.73], [4.46, 3.74, 30.68], [0.88, 3.88, 29.08], [2.17, 5.5, 28.99], [3.54, 8.94, 50.47], [4.53, 7.2, 50.98], [0.87, 7.2, 49.18], [2.03, 8.94, 49.18], [3.29, 8.94, 47.48], [4.48, 7.2, 47.49], [0.86, 7.2, 45.81], [2.06, 8.94, 45.81], [3.28, 8.94, 44.12], [4.48, 7.2, 44.12], [0.86, 7.2, 42.44], [2.06, 8.94, 42.44], [3.28, 8.94, 40.75], [4.48, 7.2, 40.75], [0.86, 7.2, 39.06], [2.06, 8.94, 39.06], [3.28, 8.94, 37.38], [4.48, 7.2, 37.38], [0.86, 7.2, 35.69], [2.06, 8.94, 35.69], [3.28, 8.94, 34.01], [4.48, 7.2, 34.01], [0.89, 7.21, 32.36], [2.06, 8.95, 32.3], [3.31, 8.93, 30.61], [4.43, 7.18, 30.71], [1.11, 7.13, 29.44], [2.07, 8.81, 28.89], [3.54, 2.0, 50.47], [4.53, 0.26, 50.98], [0.87, 0.26, 49.18], [2.03, 2.0, 49.18], [3.29, 2.0, 47.48], [4.48, 0.26, 47.49], [0.86, 0.26, 45.81], [2.06, 2.0, 45.81], [3.28, 2.0, 44.12], [4.48, 0.26, 44.12], [0.86, 0.26, 42.44], [2.06, 2.0, 42.44], [3.28, 2.0, 40.75], [4.48, 0.26, 40.75], [0.86, 0.26, 39.06], [2.06, 2.0, 39.06], [3.28, 2.0, 37.38], [4.48, 0.26, 37.38], [0.86, 0.26, 35.69], [2.06, 2.0, 35.69], [3.28, 2.0, 34.01], [4.48, 0.26, 34.01], [0.86, 0.27, 32.32], [2.06, 1.99, 32.28], [3.28, 2.02, 30.53], [4.49, 0.27, 30.62], [0.94, 0.22, 28.98], [1.99, 2.08, 28.79]], "largest_force_eV_per_A": 0.072}, "notes_on_the_results": {"warnings": ["GaF₃'s bare levels, and so the dipole, are those of its partly filled plane, and may be far from a real surface's. So may the line-up, where the crystals hardly bond.", "The calculated cell of GaF₃ differs in shape from its measured one by over 5%, so the fit and the strains may not be the real crystal's."]}, "run_times": ["structure search with the learned potential PET-MAD and D3 (180 atoms): 497 s on 16 vCPUs (AMD EPYC).", "r²SCAN+rVV10 potentials and edges of a bulk crystal in our DFT code, 2 runs (2 to 8 atoms): 4 to 7 s each on 16 vCPUs (AMD EPYC).", "HSE06 band edges of a bulk crystal in our DFT code, 2 runs (2 to 8 atoms): 8 to 15 s each on 16 vCPUs (Intel Xeon).", "r²SCAN+rVV10 relaxation of a slab in our DFT code, 3 runs (84 to 180 atoms): 86 to 905 s each on 16 vCPUs (AMD EPYC).", "r²SCAN+rVV10 single point of a slab in our DFT code, 3 runs (84 to 180 atoms): 55 to 207 s each on 16 vCPUs (AMD EPYC)."]}